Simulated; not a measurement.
{"formula": "Sc2Tl", "space_group": "P6_3/mmc", "property": "orbital make-up of the electronic states", "method": {"name": "r²SCAN, with Löwdin's projections of the states", "program": "our DFT code", "known_error": "In our tests on 61 crystals, our DFT code and VASP agreed within 0.05 eV on a centre and 1 point on a share nine times in ten, but another choice of orbitals often changes a share by 10 to 60% of itself, and typically moves a centre by 0.1 eV, or by 0.3 for an early metal's d and 0.7 for a metal's p."}, "notes": ["Our DFT code projects the states on free atoms' orbitals, made orthogonal by Löwdin's method, and our own script averages over energy, so counts and shares are approximate.", "A shell's centre is the mean energy of the middle 80% of its filled states, over all its element's atoms, and its marks are the means around their 10% and 90% points. Its count includes its share of the bonds, so a formally empty shell has one too.", "Energies are from the Fermi level, and states are counted down to −17 eV. A shell may have gaps between its marks, so its centre is a mean and needn't be a level. Weight in a distant band can pull a mark far out, and the centre too.", "Densities of states are of both spins, and are converged to about 5%, except beside narrow peaks and in dips. Those at the Fermi level are averaged over about 0.1 eV, so beside a steep edge they take in its tail.", "The rest of the states lies in shells that aren't named, such as most elements' outer s, or in no orbital, as between the atoms. Most metals' empty p shells aren't projected on, so their neighbours' counts and shares take in part of that weight.", "The d shell of Sc is wide enough to take in part of the neighbours' states, so its weight in the filled states and at the Fermi level can be too high.", "These states are calculated without spin–orbit coupling, which would split Tl 6p.", "The remaining notes are on the crystal's structure and ground state.", "r²SCAN can give a metal moments that are too large, or that the real one lacks, and can choose the wrong order."], "caution": "The crystal's structure or ground state is in some doubt; see the notes after the results.", "values": {"filled_shells": {"Sc 3d": {"electrons_per_atom": 1.8, "centre_eV": -1.26, "lower_mark_eV": -4.7, "upper_mark_eV": -0.2}, "Tl 6s": {"electrons_per_atom": 1.4, "centre_eV": -7.24, "lower_mark_eV": -8.1, "upper_mark_eV": -5.3}, "Tl 6p": {"electrons_per_atom": 2.9, "centre_eV": -1.95, "lower_mark_eV": -3.8, "upper_mark_eV": -0.8}}, "states_at_the_fermi_level_per_eV_per_atom": 0.42, "mean_states_per_eV_per_atom_in_ranges_from_the_fermi_level": {"−1.5 to 0 eV": 0.81, "−0.3 to 0 eV": 0.69, "0 to 0.3 eV": 0.64, "0 to 1.5 eV": 1.02}, "shares_at_the_fermi_level_percent": {"Sc 3d": 88, "Tl 6p": 6, "the rest": 6}, "states_at_the_fermi_level_per_eV_per_atom_of_its_element": {"Sc 3d": 0.56, "Tl 6s": 0.002, "Tl 6p": 0.079}}, "structure": {"cell": {"a": 5.042, "c": 6.275}, "sites": [["Sc", "2a", 0, 0, 0], ["Sc", "2c", "1/3", "2/3", 0.25], ["Tl", "2d", "1/3", "2/3", 0.75]], "relaxed_in": "r²SCAN", "starting_structure": "a calculated one from the Open Quantum Materials Database"}, "ground_state": {"method": "r²SCAN", "program": "our DFT code", "energy_above_hull_meV_per_atom": 0, "magnetic_order": "antiferromagnetic"}, "notes_on_the_results": {"notes": ["Within 1.5 eV of the Fermi level the density of states, per eV and atom and averaged over about 0.1 eV, is highest (1.34) at −0.85 eV. It stays above half of that from −1.83 to −0.68 eV, which reaches beyond those 1.5 eV. Within 1.5 eV of the Fermi level it is lowest (0.40) at +0.05 eV.", "The remaining notes are on the crystal's structure and ground state.", "In its magnetic order, a distortion shifts atoms by up to 0.06 Å, which is averaged out in the structure that is given."]}, "run_times": {"this_property": ["Our DFT code, r²SCAN single point with density of states (24 atoms, 126 k-points, 572-point k-mesh for the density of states, spin-polarised): 3.6 min on 16 vCPUs (Intel Xeon)."]}}